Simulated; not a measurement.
{"formula": "Mn3SnO8", "space_group": "P6_3mc", "property": "infrared spectrum", "method": {"name": "r²SCAN+U (U = 1.7 eV on Mn), from the harmonic vibrations at Γ and the Born charges, with those charges from Berry phases, and with the electronic permittivity in HSE06", "program": "dft", "known_error": "In our tests of r²SCAN on 200 measured infrared and Raman lines of 41 crystals, half of the frequencies were within 1.6% and nine in ten within 7%, soft ones worst, but no intensity was compared with a measurement; none of those tests was on a magnet."}, "notes": ["In our tests HSE06's electronic permittivity was 5% below the measured one in MnO, and 7 to 25% below PBEsol+U's in four oxides.", "By symmetry, the optical modes are 12E2, seen in Raman spectra alone; 8A1 + 11E1, seen in both Raman and infrared spectra; and 3A2 + 9B1 + 3B2, seen in neither.", "Only a few kinds of bond are examined in naming a mode's motion, so it may also stretch others.", "The lines are at their harmonic, transverse frequencies. Stability away from Γ wasn't calculated. Intensities are areas, averaged over directions and for a mole of the formula as it's written. A relative one has the largest as 100, and is null where symmetry forbids the line. Brackets give the direction of the field that is absorbed. Only the main shares of the kinetic energy are given.", "The values leave out spin–orbit coupling.", "The remaining notes are on the crystal's structure and ground state.", "In our tests on oxides, the gap in r²SCAN with a U missed measured ones by 0.5 eV on average, and was about as often too wide as too narrow.", "r²SCAN+U can choose the wrong magnetic order, or give one to a crystal that really has none."], "values": {"infrared_active_lines": 19, "strongest_line_cm-1": 469, "its_intensity_km_per_mol": 5870, "total_intensity_km_per_mol": 11538, "highest_polar_longitudinal_frequency_cm-1": 782, "lines": [{"frequency_cm-1": 96, "symmetry": "E2", "relative_intensity": null, "raman_active": true, "kinetic_energy": "Mn 45%, Sn 28%, O 27%"}, {"frequency_cm-1": 158, "symmetry": "E2", "relative_intensity": null, "raman_active": true, "kinetic_energy": "Sn 55%, Mn 27%, O 18%"}, {"frequency_cm-1": 179, "symmetry": "B1", "relative_intensity": null, "raman_active": false, "kinetic_energy": "Mn 56%, O 37%"}, {"frequency_cm-1": 196, "symmetry": "E1 (⊥ c)", "relative_intensity": 0, "raman_active": true, "kinetic_energy": "Sn 48%, Mn 35%, O 17%"}, {"frequency_cm-1": 197, "symmetry": "A2", "relative_intensity": null, "raman_active": false, "kinetic_energy": "Mn 78%, O 22%"}, {"frequency_cm-1": 202, "symmetry": "B2", "relative_intensity": null, "raman_active": false, "kinetic_energy": "Mn 81%, O 19%"}, {"frequency_cm-1": 238, "symmetry": "B1", "relative_intensity": null, "raman_active": false, "kinetic_energy": "Sn 82%"}, {"frequency_cm-1": 241, "symmetry": "E2", "relative_intensity": null, "raman_active": true, "kinetic_energy": "Mn 53%, O 47%"}, {"frequency_cm-1": 251, "symmetry": "A1 (∥ c)", "relative_intensity": 8, "raman_active": true, "kinetic_energy": "Sn 65%, O 23%"}, {"frequency_cm-1": 252, "symmetry": "E1 (⊥ c)", "relative_intensity": 0, "raman_active": true, "kinetic_energy": "Mn 64%, O 22%"}, {"frequency_cm-1": 299, "symmetry": "E1 (⊥ c)", "relative_intensity": 0, "raman_active": true, "kinetic_energy": "O 85%, Mn 15%"}, {"frequency_cm-1": 306, "symmetry": "E2", "relative_intensity": null, "raman_active": true, "kinetic_energy": "O 55%, Mn 39%"}, {"frequency_cm-1": 373, "symmetry": "A1 (∥ c)", "relative_intensity": 0, "raman_active": true, "kinetic_energy": "O 83%, Mn 16%"}, {"frequency_cm-1": 374, "symmetry": "E1 (⊥ c)", "relative_intensity": 10, "raman_active": true, "kinetic_energy": "Mn 75%, O 21%"}, {"frequency_cm-1": 375, "symmetry": "B1", "relative_intensity": null, "raman_active": false, "kinetic_energy": "O 88%"}, {"frequency_cm-1": 375, "symmetry": "E2", "relative_intensity": null, "raman_active": true, "kinetic_energy": "Mn 68%, O 29%"}, {"frequency_cm-1": 428, "symmetry": "A2", "relative_intensity": null, "raman_active": false, "kinetic_energy": "O 78%, Mn 22%", "motion": "stretches Mn–O"}, {"frequency_cm-1": 428, "symmetry": "E1 (⊥ c)", "relative_intensity": 32, "raman_active": true, "kinetic_energy": "O 81%, Mn 16%"}, {"frequency_cm-1": 444, "symmetry": "E2", "relative_intensity": null, "raman_active": true, "kinetic_energy": "O 87%", "motion": "stretches Sn–O and Mn–O"}, {"frequency_cm-1": 447, "symmetry": "B2", "relative_intensity": null, "raman_active": false, "kinetic_energy": "O 85%, Mn 15%", "motion": "stretches Mn–O"}, {"frequency_cm-1": 461, "symmetry": "B2", "relative_intensity": null, "raman_active": false, "kinetic_energy": "O 97%", "motion": "stretches Mn–O"}, {"frequency_cm-1": 469, "symmetry": "E1 (⊥ c)", "relative_intensity": 100, "raman_active": true, "kinetic_energy": "O 79%, Mn 21%", "motion": "stretches Mn–O"}, {"frequency_cm-1": 469, "symmetry": "E2", "relative_intensity": null, "raman_active": true, "kinetic_energy": "O 75%, Mn 25%", "motion": "stretches Mn–O"}, {"frequency_cm-1": 473, "symmetry": "A2", "relative_intensity": null, "raman_active": false, "kinetic_energy": "O 100%", "motion": "stretches Mn–O"}, {"frequency_cm-1": 483, "symmetry": "A1 (∥ c)", "relative_intensity": 0, "raman_active": true, "kinetic_energy": "O 79%, Mn 21%"}, {"frequency_cm-1": 487, "symmetry": "B1", "relative_intensity": null, "raman_active": false, "kinetic_energy": "O 75%, Mn 22%"}, {"frequency_cm-1": 493, "symmetry": "E1 (⊥ c)", "relative_intensity": 1, "raman_active": true, "kinetic_energy": "O 99%", "motion": "stretches Mn–O"}, {"frequency_cm-1": 495, "symmetry": "E2", "relative_intensity": null, "raman_active": true, "kinetic_energy": "O 97%", "motion": "stretches Mn–O"}, {"frequency_cm-1": 510, "symmetry": "B1", "relative_intensity": null, "raman_active": false, "kinetic_energy": "O 53%, Mn 47%"}, {"frequency_cm-1": 517, "symmetry": "A1 (∥ c)", "relative_intensity": 1, "raman_active": true, "kinetic_energy": "Mn 55%, O 41%"}, {"frequency_cm-1": 519, "symmetry": "E2", "relative_intensity": null, "raman_active": true, "kinetic_energy": "O 100%", "motion": "stretches Mn–O"}, {"frequency_cm-1": 520, "symmetry": "E1 (⊥ c)", "relative_intensity": 3, "raman_active": true, "kinetic_energy": "O 97%", "motion": "stretches Mn–O"}, {"frequency_cm-1": 534, "symmetry": "E1 (⊥ c)", "relative_intensity": 3, "raman_active": true, "kinetic_energy": "O 82%, Mn 18%", "motion": "stretches Mn–O"}, {"frequency_cm-1": 544, "symmetry": "E2", "relative_intensity": null, "raman_active": true, "kinetic_energy": "O 88%", "motion": "stretches Mn–O"}, {"frequency_cm-1": 573, "symmetry": "A1 (∥ c)", "relative_intensity": 10, "raman_active": true, "kinetic_energy": "O 88%", "motion": "stretches Sn–O"}, {"frequency_cm-1": 588, "symmetry": "E2", "relative_intensity": null, "raman_active": true, "kinetic_energy": "O 86%", "motion": "stretches Mn–O"}, {"frequency_cm-1": 596, "symmetry": "B1", "relative_intensity": null, "raman_active": false, "kinetic_energy": "O 93%", "motion": "stretches Sn–O"}, {"frequency_cm-1": 597, "symmetry": "E1 (⊥ c)", "relative_intensity": 5, "raman_active": true, "kinetic_energy": "O 91%", "motion": "stretches Mn–O"}, {"frequency_cm-1": 607, "symmetry": "A1 (∥ c)", "relative_intensity": 4, "raman_active": true, "kinetic_energy": "O 90%"}, {"frequency_cm-1": 623, "symmetry": "B1", "relative_intensity": null, "raman_active": false, "kinetic_energy": "O 80%, Mn 20%", "motion": "stretches Mn–O"}, {"frequency_cm-1": 632, "symmetry": "A1 (∥ c)", "relative_intensity": 0, "raman_active": true, "kinetic_energy": "O 68%, Mn 32%", "motion": "stretches Mn–O"}, {"frequency_cm-1": 648, "symmetry": "B1", "relative_intensity": null, "raman_active": false, "kinetic_energy": "O 75%, Mn 24%", "motion": "stretches Mn–O"}, {"frequency_cm-1": 670, "symmetry": "E1 (⊥ c)", "relative_intensity": 7, "raman_active": true, "kinetic_energy": "O 95%", "motion": "stretches Sn–O and Mn–O"}, {"frequency_cm-1": 682, "symmetry": "E2", "relative_intensity": null, "raman_active": true, "kinetic_energy": "O 92%", "motion": "stretches Mn–O and Sn–O"}, {"frequency_cm-1": 731, "symmetry": "A1 (∥ c)", "relative_intensity": 9, "raman_active": true, "kinetic_energy": "O 98%", "motion": "stretches Sn–O and Mn–O"}, {"frequency_cm-1": 779, "symmetry": "B1", "relative_intensity": null, "raman_active": false, "kinetic_energy": "O 89%", "motion": "stretches Mn–O and Sn–O"}]}, "structure": {"cell": {"a": 5.716, "c": 9.307}, "sites": [["Mn", "6c", 0.1676, 0.8324, 0], ["Sn", "2b", "1/3", "2/3", 0.2787], ["O", "2a", 0, 0, 0.1002], ["O", "2b", "1/3", "2/3", 0.8954], ["O", "6c", 0.1589, 0.8411, 0.3914], ["O", "6c", 0.483, 0.517, 0.1156]], "relaxed_in": "r²SCAN+U (U = 1.7 eV on Mn)", "starting_structure": "a calculated one from the Alexandria database"}, "ground_state": {"method": "r²SCAN+U", "program": "dft", "energy_above_hull_meV_per_atom": 65, "magnetic_order": "ferromagnetic"}, "notes_on_the_results": {"notes": ["The Born charges, as means over directions and each element's atoms, are 4.06 for Mn, 4.43 for Sn and −2.08 for O. A line's dipole needn't follow from the mean Born charges, since their principal values run from 1.68 to 6.69 for Mn, from 3.50 to 6.28 for Sn and from −3.25 to −0.66 for O."]}, "run_times": {"this_property": ["r²SCAN+U finite-difference Γ-point phonons with their ground state (24 atoms, 75 k-points, spin-polarised): 11 min on 16 vCPUs (Intel Xeon).", "r²SCAN+U single point with Berry-phase polarisation (24 atoms, 100 k-points, spin-polarised): 38 s on 4 vCPUs (AMD EPYC).", "r²SCAN+U single point with Berry-phase polarisation, 18 runs (24 atoms, 100 k-points, spin-polarised): 23 to 45 s each on 16 vCPUs (AMD EPYC), summing to 8.6 min.", "HSE06 single point (24 atoms, 18 k-points, spin-polarised): 34 s on 16 vCPUs (AMD EPYC).", "HSE06 DFPT permittivity and Born charges with their ground state (24 atoms, 18 k-points, further k-points of its own for the field's response, spin-polarised): 4.1 min on 32 vCPUs (AMD EPYC).", "Together these used 7.5 vCPU-hours."]}}